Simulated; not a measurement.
{"formula": "Pt2PdAl", "space_group": "Fmmm", "property": "plasma frequency and Fermi velocity", "method": {"name": "r²SCAN", "program": "The DFT code and BoltzTraP2 26.3.1", "known_error": "In our tests on 28 metals, its plasma frequencies missed the measured ones by 13% in the median and were mostly too high, most of all in the magnets Fe and FeSn, at 1.7 and 2.6 times the measured."}, "notes": ["BoltzTraP2 interpolated the bands from 729 irreducible k-points. The sums over the Fermi surface are at 300 K, without spin–orbit coupling. The plasma frequency is Drude's, unscreened. All electrons are taken to have one mean free path λ, which isn't calculated. Correlations that make electrons heavier are left out."], "values": {"plasma_frequency_eV": 4.57, "rms_fermi_velocity_1e5_m_per_s": 4.69, "resistivity_times_mean_free_path_1e-16_ohm_m2": 12.0, "lowest_plasma_frequency_eV": 4.3, "highest_plasma_frequency_eV": 4.74, "resistivity_times_mean_free_path_along_best_axis_1e-16_ohm_m2": 11.2, "resistivity_times_mean_free_path_along_worst_axis_1e-16_ohm_m2": 13.7}, "structure": {"cell": {"a": 7.648, "b": 7.71, "c": 7.958}, "sites": [["Pt", "8f", 0.25, 0.25, 0.25], ["Pt", "8h", 0, 0.2044, 0], ["Pd", "8g", 0.2987, 0, 0], ["Al", "8i", 0, 0, 0.2477]], "relaxed_in": "r²SCAN", "starting_structure": "a calculated one from the Alexandria database"}, "ground_state": {"method": "r²SCAN", "program": "dft", "energy_above_hull_meV_per_atom": 3, "magnetic_order": "none"}, "notes_on_the_results": {"notes": ["The plasma frequency is 4.74 eV along a, 4.67 along b and 4.30 along c, with a root mean square of 4.57. On their own k-mesh, these sums have 0.53 states per eV and atom at the Fermi level.", "The resistivity times λ is 11.2 × 10⁻¹⁶ Ω m² along b, 11.3 along a and 13.7 along c, with a harmonic mean of 12.0."]}, "run_times": {"this_property": ["r²SCAN single point with band energies (8 atoms, 7×7×7 k-mesh, bands at 110 k-points): 18 s on 4 vCPUs (AMD EPYC).", "r²SCAN single point with band energies, 4 runs (8 atoms, 7×7×7 k-mesh): from 9 s to 12 s (both of those: bands at 320 k-points) on 16 vCPUs (AMD EPYC), summing to 42 s.", "BoltzTraP2, band interpolation and Boltzmann transport, 3 runs (8 atoms): from 7 s (5 bands, 110 irreducible k-points) to 9 s (6 bands, 729 irreducible k-points) on 4 vCPUs (Intel Xeon), summing to 24 s.", "Together these used 14 vCPU-minutes."]}}